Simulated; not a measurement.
{"formula": "Ce2NiSiI2", "space_group": "P3m1", "property": "one free layer's structure and bands, and the energy to peel it off the crystal", "method": {"name": "r²SCAN+rVV10, with HSE06 for the gap that is marked so", "program": "dft", "known_error": "Layers with moments or a Hubbard U are all but untested against measurement, and in our tests of r²SCAN+rVV10 on others its exfoliation energies lay within the wide scatter of measurements for three crystals and 35% under the one measurement for a fourth, the gaps of 11 monolayers were on average a fifth narrower than tunnelling spectra give on a substrate (which itself narrows them), and the ionisation energies of three dichalcogenides were within 0.15 eV of the usual values on a substrate, so that with the narrow gaps their affinities came out 0.4 to 0.6 eV too large, while wide-gap BN's ionisation energy was 1.5 eV too small. Those tests were all without HSE06."}, "notes": ["The f electrons may fill other orbitals in each run in HSE06 or with spin–orbit coupling, which isn't checked, so those gaps are less sure.", "The layer is polar, so its ionisation energies and affinities are for its lower face and then its upper one, by the heights in its structure.", "The layer's other figures leave out spin–orbit coupling.", "The free layer keeps the order of spins that it has within the crystal, and no other was tried.", "With f moments and little or no gap, the free layer can settle with other f orbitals filled than the crystal has, which isn't checked directly, and which probably made an exfoliation energy about 75% too large in one test.", "The shortest contact between the crystal's layers is I–I.", "The layer was relaxed with about 14 Å of vacuum between its images, keeping its symmetry, and wasn't tested for distortions or unstable vibrations. Its cell is converged to about 0.3% by its stress, with any steps made between relaxations in fixed cells.", "The space group and the ground state are the bulk crystal's, as are the sizes of the errors in the later notes, though their warnings about the method hold for the layer too.", "The remaining notes are on the crystal's structure and ground state.", "r²SCAN leaves the 4f electron of trivalent Ce at the Fermi level, which can make an insulator a metal. A partly filled 4f shell has several states in r²SCAN, and a calculation can end in one that is up to 0.1 eV per atom above the lowest.", "The ground state's two gaps alone don't show whether spin–orbit coupling has inverted the bands.", "Beside the open 4f shell of trivalent Ce, Eu or Yb, the gap in r²SCAN+rVV10 usually opens at the 4f levels, and was 4 to 8 times too narrow in our tests on five oxides.", "r²SCAN+rVV10 can choose the wrong magnetic order, or give one to a crystal that really has none."], "caution": "Some of these results are doubtful; see the notes after them.", "structure": {"free_layer": {"layer_group_in_its_standard_setting": "p3m1", "cell": {"a": 4.187, "b": 4.187, "gamma": 120.0}, "columns": ["element", "x", "y", "height_Å", "moment_within_its_sphere_μB"], "atoms": [["Ce", 0.0, 0.0, -1.841, 1.0], ["Ce", 0.0, 0.0, 1.877, 0.96], ["Ni", 0.6667, 0.3333, -0.03, -0.17], ["Si", 0.3333, 0.6667, 0.064, -0.03], ["I", 0.3333, 0.6667, -4.048, -0.01], ["I", 0.6667, 0.3333, 4.048, -0.01]], "relaxed_in": "r²SCAN+rVV10"}, "bulk_crystal": {"cell": {"a": 4.187, "c": 11.501}, "sites": [["Ce", "1a", 0, 0, 0], ["Ce", "1a", 0, 0, 0.3232], ["Ni", "1b", "1/3", "2/3", 0.1574], ["Si", "1c", "2/3", "1/3", 0.1656], ["I", "1b", "1/3", "2/3", 0.5116], ["I", "1c", "2/3", "1/3", 0.8083]], "relaxed_in": "r²SCAN+rVV10", "starting_structure": "a calculated one from the Open Quantum Materials Database"}}, "values": {"exfoliation_energy_meV_per_Å2": 15.1, "exfoliation_energy_meV_per_atom": 38, "layer_band_gap_eV": 0.15, "layer_gap_is_direct": false, "layer_least_direct_gap_within_one_spin_eV": 0.26, "layer_valence_top_at": "Γ", "layer_conduction_bottom_at": "M", "layer_band_gap_hse06_eV": 0.42, "layer_band_gap_with_spin_orbit_eV": 0.1, "layer_ionisation_energy_eV": [4.55, 4.51], "layer_electron_affinity_eV": [4.4, 4.37], "layer_step_in_vacuum_level_eV": 0.04, "layer_magnetic_order": "ferromagnetic", "layer_net_moment_μB_per_formula_unit": 2.0, "layer_thickness_between_outermost_nuclei_Å": 8.1, "layer_strain_when_freed_percent": 0.0, "layer_spacing_in_the_crystal_Å": 11.5, "shortest_contact_between_layers_Å": 4.18}, "ground_state": {"method": "r²SCAN+rVV10", "program": "dft", "energy_above_hull_meV_per_atom": 0, "magnetic_order": "ferromagnetic", "kind_of_order_is_decided_in_this_method": false}, "notes_on_the_results": {"notes": ["The edges of the layer's gap belong to opposite spins.", "Where the edges lie is less sure than the gap, since other valleys may come close.", "In HSE06, by the DFT code, at the same positions and without spin–orbit coupling or a dipole correction, the layer's gap is 0.42 eV. The crystal's gap in HSE06 is 0.40 eV.", "In the DFT code's r²SCAN+rVV10, with no dipole correction, the layer's gap is 0.10 eV with spin–orbit coupling and 0.15 eV without. The gaps alone don't show whether it has inverted the bands. The run with the coupling was started with the spins along the layer's normal.", "The remaining notes are on the crystal's structure and ground state.", "The magnetic order is undecided, since the lowest states are too close to rank with confidence."]}, "run_times": {"this_property": ["r²SCAN+rVV10 single point, 5 runs (6 atoms, spin-polarised): from 19 s (64 k-points, cell with vacuum) to 50 s (256 k-points) on 4 vCPUs, summing to 2.6 min.", "r²SCAN+rVV10 single point (6 atoms, 256 k-points, spin-polarised): 31 s on 16 vCPUs (AMD EPYC).", "r²SCAN+rVV10 relaxation in a fixed cell, 2 runs (6 atoms, 64 k-points, spin-polarised, cell with vacuum): 14 s (5 steps) and 24 s (4 steps) on 16 vCPUs.", "r²SCAN+rVV10 single point with band energies, 4 runs (6 atoms, 64 k-points, spin-polarised, cell with vacuum): from 13 s to 22 s (both of those: bands at 39 k-points) on 16 vCPUs, summing to 70 s.", "r²SCAN+rVV10 single point with band energies (6 atoms, 36 k-points, bands at 15 k-points, spin-polarised, cell with vacuum): 26 s on 4 vCPUs (AMD EPYC).", "HSE06 single point with band energies, 6 runs (6 atoms, spin-polarised): from 89 s (50 k-points, bands at 4 k-points) to 6.2 min (25 k-points, bands at 7 k-points, cell with vacuum) on 16 vCPUs (AMD EPYC), summing to 24 min.", "PBEsol+U single point, 6 runs (6 atoms, spin-polarised): from 13 s (16 k-points, cell with vacuum) to 2.3 min (36 k-points) on 4 vCPUs (AMD EPYC), summing to 5.9 min.", "PBEsol+U search for the lowest filling of the orbitals, 2 runs (6 atoms, spin-polarised, light settings): 24 s (16 k-points, cell with vacuum) and 25 s (36 k-points) on 4 vCPUs (AMD EPYC).", "r²SCAN+rVV10+SOC single point with band energies, 2 runs (6 atoms, 36 k-points, cell with vacuum): 16 s (bands at 15 k-points) and 24 s (with a search for the band edges over many further k-points) on 16 vCPUs (AMD EPYC).", "Together these used 7.8 vCPU-hours."]}}